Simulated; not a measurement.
{"formula": "C12H16NiO2S8", "space_group": "P-1", "property": "band gap under pressure", "method": {"name": "r²SCAN+rVV10, from cells of slightly less and more volume with the shape and atoms relaxed, at 0 K", "program": "dft", "known_error": "In our tests of r²SCAN on nine mostly stiff crystals without moments, the gap's dE/d ln V was on average 1.0 eV from the measured one and its dE/dP 7 meV per GPa, though a soft crystal's error per GPa can be many times that."}, "notes": ["Its molecules, chains or layers are only weakly bound to one another, so the modulus, and any slope per GPa, is rough."], "caution": "Some of these results are doubtful; see the notes after them.", "structure": {"cell": {"a": 7.586, "b": 7.965, "c": 8.769, "alpha": 97.57, "beta": 113.76, "gamma": 99.7}, "sites": [["Ni", "1a", 0, 0, 0], ["H", "2i", 0.2033, 0.206, 0.5185], ["H", "2i", 0.2399, 0.9162, 0.5548], ["H", "2i", 0.253, 0.7587, 0.6816], ["H", "2i", 0.3419, 0.4013, 0.802], ["H", "2i", 0.3659, 0.3973, 0.5258], ["H", "2i", 0.4108, 0.083, 0.2844], ["H", "2i", 0.43, 0.2102, 0.8223], ["H", "2i", 0.4613, 0.3131, 0.3494], ["C", "2i", 0.0959, 0.735, 0.2249], ["C", "2i", 0.1752, 0.6942, 0.1105], ["C", "2i", 0.2799, 0.7931, 0.5749], ["C", "2i", 0.3603, 0.2791, 0.5769], ["C", "2i", 0.4339, 0.3259, 0.7684], ["C", "2i", 0.4949, 0.8038, 0.6102], ["O", "2i", 0.4784, 0.1772, 0.5378], ["S", "2i", 0.0202, 0.0984, 0.7931], ["S", "2i", 0.1079, 0.6228, 0.3868], ["S", "2i", 0.1456, 0.8079, 0.9543], ["S", "2i", 0.313, 0.5358, 0.1198]], "relaxed_in": "r²SCAN+rVV10", "starting_structure": "a measured one from the Crystallography Open Database"}, "values": {"gap_slope_with_pressure_meV_per_GPa": -65.5, "gap_slope_with_log_volume_eV": 0.76, "least_direct_gap_slope_with_log_volume_eV": 0.76, "hydrostatic_bulk_modulus_GPa": 11.6}, "ground_state": {"method": "r²SCAN+rVV10", "program": "dft", "energy_above_hull_meV_per_atom": 202, "band_gap_eV": 0.66, "magnetic_order": "none"}, "notes_on_the_results": {"notes": ["With 2% less and more volume (steps of 0.02 in ln V), and the shape and atoms relaxed, the pressure changes by +0.25 and −0.21 GPa, which is a bulk modulus of 11.6 GPa. Each 1% of volume changes a by 0.32%, b by 0.46% and c by 0.23%, and the angles too.", "The r²SCAN+rVV10 gap changes by −15 meV when squeezed and by +15 meV when stretched, so dE/d ln V is 0.76 eV and dE/dP is −65.5 meV per GPa.", "The gap stays direct, so the least direct gap has nearly the same slope.", "A slope of under 1 eV in the volume is within the method's error, so even its sign is unsure.", "The remaining notes are on the crystal's structure and ground state.", "In our tests on crystals of molecules, so narrow a gap in r²SCAN+rVV10 was typically 40 to 50% narrower than HSE06's."]}, "run_times": {"this_property": ["r²SCAN+rVV10 relaxation in a fixed cell, 11 runs (39 atoms, 100 k-points): from 27 s (1 step) to 2.0 min (8 steps) on 16 vCPUs (Intel Xeon), summing to 12 min.", "r²SCAN+rVV10 single point with band energies, 3 runs (39 atoms, 48 k-points, bands at 52 k-points): 20 to 38 s each on 16 vCPUs (Intel Xeon), summing to 87 s.", "Together these used 3.6 vCPU-hours."]}}